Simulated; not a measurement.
{"material": "GaN with La on 16.7% of the cation sites, as a (0001) film at -1% biaxial strain", "wanted": "its permittivity, stiffness and piezoelectric constants", "series": ["GaN with 8 X on cation sites, in a cell of 48 formula units, as a film at -1% strain: the element X changes", "Wurtzites with 8 La on cation sites, in a cell of 48 formula units, as a film at -1% strain: the host changes", "GaN with n La on cation sites, in a cell of 48 formula units, as a film at -1% strain: the number n changes", "GaN with 8 La on cation sites, in a cell of 48 formula units, as a film: the strain changes"], "method": "Plane-wave PAW DFT in our DFT code, at 0 K, in a neutral periodic cell of 48 formula units, Ga40La8N48, with a smooth cutoff centred at 570 eV (510 in HSE06). Structures were searched with the learned potential PET-MAD, and relaxed on the forces of r²SCAN+rVV10. The cations are in one fixed quasi-random arrangement. The film is a bulk cell with no surfaces, whose plane is held at this strain from the same composition's stress-free wurtzite phase (positive is tensile). Its height is free. Values in r²SCAN, PBEsol and LDA are each relaxed again in that functional, on its own lattice. Gaps are between the last filled and the first empty level on four k-points that include Γ, after a search for lower electronic states, and HSE06's are on the r²SCAN+rVV10 structures. Optical permittivities and Born charges are by perturbation theory, on k-points that our DFT code refines. The ions' harmonic response, the stiffness and the Berry phases are by finite differences on a shifted 2×2×2 k-mesh.", "definitions": "Permittivities are relative and at fixed strain, stiffnesses are at fixed field, and piezoelectric constants are the proper ones. All are those of one domain, with no part from moving walls, hopping defects or a change of phase. Axis 3 is c, from a cation to the anion that it bonds along c, and the tensors are averaged about it. d33f = e33/C33 and e31f = e31 − e33·C13/C33 are a clamped film's, kt² = e33²/(e33² + ε₀·ε33·C33), and the sound speed is the longitudinal one at open circuit. Stiffnesses are the slopes of the stress in the strained state, and C13 is that of σ3. The effective polar frequency is that at which one vibration with all the Born charges' strength would give the ions' part of the permittivity. The shifts are means along axis 3, for a field or a strain along it, and linearity is tested only there. Coordinations are Hoppe's effective ones.", "known_errors": ["Mean errors of r²SCAN+rVV10 against measurements at room temperature, with marks that were set beforehand: undoped wurtzites' stiffness, 5% on 15 values (mark 10%); undoped wurtzites' piezoelectric constants, 17% on 6 values (mark 20%); undoped wurtzites' static permittivity, 8% on 5 values (mark 15%); d33 in wurtzite alloys other than AlScN, 57% on 4 values (mark 30%), which misses; their gain in d33, 37% on 6 changes with doping (mark 50%); wurtzites' optical permittivity, 12% on 11 values (mark 10%) and 37% on 5 changes with doping (mark 50%), which misses.", "For GaN alone, the sizes were off by these amounts: static permittivity +0 to +1% (2 values); stiffness −2 to +5% (5 values); optical permittivity +1% (1 value).", "Most alloys' measured values are films' or resonators', and laboratories differ by up to about half, so that error may not all be the method's. Strained films, GaN's piezoelectric constants and hosts other than AlN, GaN and ZnO weren't checked against measurements.", "Against denser k-meshes, in three alloys, the semilocal permittivities, stiffnesses and e33 moved by 0.2% at most, and the shears' e by under 2%.", "In 8 polar cells VASP, along our DFT code's patterns of shifts, differed on average by 12.6% in the ions' part of ε33, 1.2% in e33 and 0.3% in C33.", "In 12 nitride alloys, the standard deviation between two or three quasi-random arrangements was 0 to 8% in e33, 1 to 12% in d33f and 0 to 5% in ε33."], "phases": {"wurtzite": {"static_permittivity_33": {"r²SCAN+rVV10": 14.27, "r²SCAN": 14.44, "PBEsol": 15.2, "LDA": 14.69}, "static_permittivity_11": {"r²SCAN+rVV10": 12.52, "r²SCAN": 12.57, "PBEsol": 13.24, "LDA": 12.89}, "optical_permittivity_33": {"r²SCAN+rVV10": 6.32, "r²SCAN": 6.29, "PBEsol": 6.93, "LDA": 6.76}, "optical_permittivity_11": {"r²SCAN+rVV10": 6.15, "r²SCAN": 6.13, "PBEsol": 6.75, "LDA": 6.6}, "e33_C_per_m2": {"r²SCAN+rVV10": 0.78, "r²SCAN": 0.71, "PBEsol": 0.82, "LDA": 0.9}, "e31_C_per_m2": {"r²SCAN+rVV10": -0.6, "r²SCAN": -0.57, "PBEsol": -0.61, "LDA": -0.65}, "e15_C_per_m2": {"r²SCAN+rVV10": -0.54, "r²SCAN": -0.5, "PBEsol": -0.52, "LDA": -0.56}, "d33f_pm_per_V": {"r²SCAN+rVV10": 2.61, "r²SCAN": 2.4, "PBEsol": 2.94, "LDA": 3.0}, "e31f_C_per_m2": {"r²SCAN+rVV10": -0.88, "r²SCAN": -0.82, "PBEsol": -0.92, "LDA": -0.99}, "thickness_coupling_kt2_percent": {"r²SCAN+rVV10": 1.6, "r²SCAN": 1.3, "PBEsol": 1.8, "LDA": 2.0}, "C33_GPa": {"r²SCAN+rVV10": 299, "r²SCAN": 295, "PBEsol": 279, "LDA": 298}, "C11_GPa": {"r²SCAN+rVV10": 272, "r²SCAN": 270, "PBEsol": 257, "LDA": 273}, "C12_GPa": {"r²SCAN+rVV10": 140, "r²SCAN": 135, "PBEsol": 131, "LDA": 142}, "C13_GPa": {"r²SCAN+rVV10": 109, "r²SCAN": 105, "PBEsol": 105, "LDA": 113}, "C44_GPa": {"r²SCAN+rVV10": 63, "r²SCAN": 64, "PBEsol": 60, "LDA": 62}, "sound_speed_along_c_km_per_s": {"r²SCAN+rVV10": 6.93, "r²SCAN": 6.9, "PBEsol": 6.71, "LDA": 6.85}, "gap_eV": {"r²SCAN+rVV10": 1.66, "r²SCAN": 1.67, "PBEsol": 1.24, "LDA": 1.38, "HSE06": 2.54}, "lattice_constants_A": {"r²SCAN+rVV10": [3.28, 5.37], "r²SCAN": [3.289, 5.382], "PBEsol": [3.283, 5.369], "LDA": [3.252, 5.322]}, "what_explains_them_in_r²SCAN+rVV10": {"c_over_a": 1.637, "mean_u": 0.3769, "least_and_most_buckling_of_a_column_A": [0.19, 0.81], "volume_per_cation_site_A3": 25.01, "density_g_per_cm3": 6.324, "by_element": {"Ga": {"coordination": 4.0, "bond_A": 1.957, "bader_charge_e": 1.63, "born_charge_11_33_e": [2.68, 2.79], "shift_against_N_pm_per_MV_per_cm": 0.3, "shift_against_N_pm_per_percent_of_strain": 0.56}, "La": {"coordination": 4.0, "bond_A": 2.337, "bader_charge_e": 1.84, "born_charge_11_33_e": [3.9, 4.1], "shift_against_N_pm_per_MV_per_cm": 0.6, "shift_against_N_pm_per_percent_of_strain": 2.44}, "N": {"coordination": 3.5, "bond_A": 1.97, "bader_charge_e": -1.67, "born_charge_11_33_e": [-2.88, -3.01]}}, "mean_stress_in_the_plane_GPa": -3.3, "effective_polar_frequency_11_33_per_cm": [465, 435], "ions'_part_of_the_permittivity_33": {"linear": 7.95, "between fields of ±1 MV/cm": 7.96}, "with_the_ions_clamped": {"e33_C_per_m2": -1.02, "C33_GPa": 381}, "ions'_part_of_e33_C_per_m2": {"linear": 1.8, "between strains of ±0.5%": 1.8}}}}, "changes": {"from": "GaN with La on 16.7% of the cation sites, as a (0001) film at 0% biaxial strain", "the wurtzite phase's static permittivity along c": {"r²SCAN+rVV10": -0.14, "r²SCAN": -0.14, "PBEsol": -0.2, "LDA": -0.18, "methods_agree_on_the_sign": "yes"}, "the wurtzite phase's e33, in C/m²": {"r²SCAN+rVV10": -0.14, "r²SCAN": -0.14, "PBEsol": -0.15, "LDA": -0.14, "methods_agree_on_the_sign": "yes"}, "the wurtzite phase's d33 with its plane clamped, in pm/V": {"r²SCAN+rVV10": -0.56, "r²SCAN": -0.58, "PBEsol": -0.67, "LDA": -0.61, "methods_agree_on_the_sign": "yes"}, "the wurtzite phase's thickness coupling kt², in %": {"r²SCAN+rVV10": -0.6, "r²SCAN": -0.6, "PBEsol": -0.7, "LDA": -0.8, "methods_agree_on_the_sign": "yes"}, "the wurtzite phase's C33, in GPa": {"r²SCAN+rVV10": 10, "r²SCAN": 10, "PBEsol": 10, "LDA": 11, "methods_agree_on_the_sign": "yes"}}, "r²SCAN+rVV10_structure_of_the_wurtzite_phase": {"cell_A": [[9.84, 0.0, 0.0], [0.0, 11.362, 0.0], [0.0, 0.0, 10.739]], "fractional_positions": {"Ga": "0.0023 0.0003 0.9971; 0.1596 0.2466 0.9951; 0.9943 0.1608 0.2426; 0.1616 0.4065 0.2412; 0.9914 0.9997 0.4979; 0.1496 0.2514 0.4926; 0.9950 0.1664 0.7471; 0.1632 0.4066 0.7534; 0.0098 0.5049 0.9939; 0.1580 0.7552 0.0041; 0.0044 0.6772 0.2464; 0.1568 0.9281 0.2446; 0.9943 0.5013 0.5094; 0.1499 0.7603 0.5018; 0.9946 0.6687 0.7495; 0.1514 0.9220 0.7557; 0.3265 0.9990 0.9985; 0.4968 0.2524 0.0066; 0.3263 0.1773 0.2414; 0.5114 0.3979 0.2439; 0.5084 0.2443 0.4880; 0.3253 0.1564 0.7519; 0.3277 0.4890 0.0167; 0.4957 0.7517 0.9972; 0.5013 0.9296 0.2536; 0.5108 0.7550 0.5168; 0.5007 0.9206 0.7521; 0.8306 0.2544 0.9873; 0.6715 0.1587 0.2563; 0.6767 0.9945 0.4983; 0.8328 0.2485 0.5087; 0.6674 0.1584 0.7373; 0.8442 0.4210 0.7520; 0.6658 0.5024 0.0012; 0.8466 0.7505 0.9930; 0.8444 0.9196 0.2560; 0.6780 0.5005 0.5165; 0.8358 0.7478 0.5107; 0.6784 0.6746 0.7549; 0.8423 0.9145 0.7443", "La": "0.3325 0.0091 0.4962; 0.5168 0.3898 0.7580; 0.3260 0.6715 0.2441; 0.3296 0.4844 0.4794; 0.3235 0.6737 0.7541; 0.6699 0.0052 0.0006; 0.8496 0.4100 0.2563; 0.6697 0.6814 0.2557", "N": "0.9965 0.0046 0.1812; 0.1534 0.2454 0.1780; 0.9905 0.1624 0.4323; 0.1192 0.4037 0.4186; 0.9965 0.0071 0.6822; 0.1608 0.2433 0.6831; 0.9955 0.1648 0.9310; 0.1661 0.4103 0.9382; 0.0351 0.5224 0.1720; 0.1455 0.7741 0.1801; 0.9949 0.6627 0.4351; 0.1379 0.9134 0.4236; 0.0085 0.5019 0.6936; 0.1308 0.7696 0.6803; 0.0063 0.6655 0.9310; 0.1636 0.9183 0.9403; 0.3295 0.0091 0.1938; 0.5063 0.2335 0.1869; 0.3268 0.2090 0.4189; 0.5426 0.4028 0.4303; 0.3233 0.9911 0.7115; 0.4915 0.2019 0.6619; 0.3314 0.1682 0.9390; 0.4947 0.4187 0.9683; 0.3370 0.4636 0.2014; 0.4969 0.7855 0.1690; 0.3309 0.6942 0.4784; 0.5258 0.9058 0.4331; 0.3215 0.4791 0.6922; 0.5263 0.7635 0.6943; 0.3260 0.6586 0.9840; 0.4750 0.9073 0.9291; 0.6744 0.9966 0.2161; 0.8272 0.2225 0.1678; 0.6751 0.1606 0.4399; 0.8347 0.4144 0.4731; 0.6741 0.9950 0.6906; 0.8308 0.2518 0.6913; 0.6576 0.2000 0.9142; 0.8392 0.4226 0.9415; 0.6537 0.4925 0.1775; 0.8586 0.7668 0.1732; 0.6695 0.6630 0.4709; 0.8361 0.9090 0.4414; 0.6914 0.5143 0.6973; 0.8380 0.7523 0.6913; 0.6696 0.6708 0.9436; 0.8591 0.9067 0.9234"}}, "run_times": ["one phase's search with PET-MAD, and its r²SCAN+rVV10 relaxations in our DFT code (96 atoms): 172 s on 4 vCPUs (AMD EPYC).", "one phase's search with PET-MAD, and its r²SCAN+rVV10 relaxations in our DFT code (96 atoms): 126 s on 8 vCPUs (AMD EPYC).", "one phase's r²SCAN+rVV10 relaxations in our DFT code as a clamped film, with starts and steps from PET-MAD (96 atoms): 167 s on 8 vCPUs (AMD EPYC).", "r²SCAN+rVV10 relaxations and responses to fields and strains, for 1 phase, in our DFT code (96 atoms): 133 s on one H200.", "the phases relaxed again in r²SCAN, in our DFT code, with steps from PET-MAD (96 atoms): 155 s on 8 vCPUs (Intel Xeon).", "r²SCAN relaxations and responses to fields and strains, for 1 phase, in our DFT code (96 atoms): 86 s on one H200.", "the phases relaxed again in PBEsol, in our DFT code, with steps from PET-MAD (96 atoms): 130 s on 8 vCPUs (Intel Xeon).", "PBEsol relaxations and responses to fields and strains, for 1 phase, in our DFT code (96 atoms): 73 s on one H200.", "the phases relaxed again in LDA, in our DFT code, with steps from PET-MAD (96 atoms): 86 s on 8 vCPUs (AMD EPYC).", "LDA relaxations and responses to fields and strains, for 1 phase, in our DFT code (96 atoms): 71 s on one H200.", "HSE06 single points in our DFT code, with a search for lower electronic states (96 atoms): 11 s on one H200."]}